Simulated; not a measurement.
{"formula": "Y5RuRh2", "space_group": "Pbam", "property": "electric field gradients and quadrupole couplings", "method": {"name": "r²SCAN", "program": "dft", "known_error": "In our tests on 74 crystals, 83 quadrupole couplings of various elements lay typically 10% from the measured ones, and within 25% four times in five, though small ones can be far off."}, "notes": ["The gradients are for atoms at rest. Vzz is the tensor's principal value of largest size. A coupling is the size of eQVzz/h, for the isotope's tabulated quadrupole moment Q (Stone, IAEA, INDC(NDS)-0833, 2021). A site's number counts its element's sites in the structure's order."], "caution": "Some of these results are doubtful; see the notes after them.", "structure": {"cell": {"a": 7.603, "b": 11.906, "c": 4.216}, "sites": [["Y", "2a", 0, 0, 0], ["Y", "4g", 0.1651, 0.2981, 0], ["Y", "4h", 0.1759, 0.5895, 0.5], ["Ru", "2c", 0, 0.5, 0], ["Rh", "4h", 0.0353, 0.8314, 0.5]], "relaxed_in": "r²SCAN", "starting_structure": "a calculated one from the Alexandria database"}, "values": {"sites": {"Y1": {"Vzz_1e21_V_per_m2": 5.69, "asymmetry": 0.1}, "Y2": {"Vzz_1e21_V_per_m2": 2.51, "asymmetry": 0.31}, "Y3": {"Vzz_1e21_V_per_m2": 2.11, "asymmetry": 0.34}, "Ru": {"Vzz_1e21_V_per_m2": -10.1, "asymmetry": 0.37, "Vzz_axis": "at 56° to its shortest bond (to Y)", "isotope": "101Ru", "quadrupole_coupling_size_MHz": 113, "highest_NQR_line_MHz": 33.0}, "Rh": {"Vzz_1e21_V_per_m2": -3.81, "asymmetry": 0.17}}}, "ground_state": {"method": "r²SCAN", "program": "dft", "energy_above_hull_meV_per_atom": 50, "magnetic_order": "none"}, "notes_on_the_results": {"notes": ["By Löwdin's projections, Ru's d orbitals hold 7.70 electrons, and dxy + dx²−y² − (dxz + dyz)/2 − dz² is +0.03, with z along the axis of Vzz. These counts move charge from anions to cations, so they compare only between sites with like neighbours, and to about 0.03 electron. A positive imbalance makes Vzz more positive, but uneven p orbitals, which aren't counted, often outweigh it.", "At Y1, Y2, Y3 and Rh, a coarser mesh of k-points may change the gradient by up to a quarter, or by 0.04 × 10²¹ V/m² where it is small."]}, "run_times": {"this_property": ["r²SCAN single point with electric field gradients, 2 runs (16 atoms): 25 s (480 k-points) and 34 s (240 k-points) on 16 vCPUs (Intel Xeon).", "r²SCAN single point (16 atoms, 240 k-points): 26 s on 16 vCPUs (Intel Xeon).", "Together these used 23 vCPU-minutes."]}}